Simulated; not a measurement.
{"formula": "BaSnSiS4", "space_group": "P2_1/m", "property": "orbital make-up of the electronic states", "method": {"name": "r²SCAN+rVV10, with Löwdin's projections of the states", "program": "our DFT code", "known_error": "In our tests on 61 crystals, our DFT code and VASP agreed within 0.05 eV on a centre and 1 point on a share nine times in ten, but another choice of orbitals often changes a share by 10 to 60% of itself, and typically moves a centre by 0.1 eV, or by 0.3 for an early metal's d and 0.7 for a metal's p."}, "notes": ["Our DFT code projects the states on free atoms' orbitals, made orthogonal by Löwdin's method, and our own script averages over energy, so counts and shares are approximate.", "A shell's centre is the mean energy of the middle 80% of its filled states, over all its element's atoms, and its marks are the means around their 10% and 90% points. Its count includes its share of the bonds, so a formally empty shell has one too.", "Energies are from the valence-band top, and states are counted down to −17 eV. A shell may have gaps between its marks, so its centre is a mean and needn't be a level. Weight in a distant band can pull a mark far out, and the centre too.", "The shares of the highest filled and the lowest empty state are means over any states that are degenerate with them. Those within 0.3 eV can differ, since a flatter band nearby can outweigh that state.", "The rest of the states lies in shells that aren't named, such as most elements' outer s, or in no orbital, as between the atoms. Most metals' empty p shells aren't projected on, so their neighbours' counts and shares take in part of that weight.", "The empty d shell of Ba is projected on for the shares, and not for the counts.", "The d shell of Ba is wide enough to take in part of the neighbours' states, so its weight in the filled states can be too high.", "These states are calculated without spin–orbit coupling, which would split Ba 5p and Sn 5p.", "The remaining notes are on the crystal's structure and ground state.", "The gap in r²SCAN+rVV10 is typically 20 to 30% too narrow, by our tests."], "values": {"filled_shells": {"Ba 5p": {"electrons_per_atom": 6.0, "centre_eV": -12.58, "lower_mark_eV": -13.3, "upper_mark_eV": -11.9}, "Sn 5s": {"electrons_per_atom": 1.9, "centre_eV": -5.03, "lower_mark_eV": -8.2, "upper_mark_eV": -0.5}, "Sn 5p": {"electrons_per_atom": 1.6, "centre_eV": null, "lower_mark_eV": null, "upper_mark_eV": -1.3}, "Si 3p": {"electrons_per_atom": 2.2, "centre_eV": null, "lower_mark_eV": null, "upper_mark_eV": -3.3}, "S 3p": {"electrons_per_atom": 4.8, "centre_eV": -2.49, "lower_mark_eV": -5.6, "upper_mark_eV": -0.8}}, "shares_within_0.3_eV_of_the_valence_band_top_percent": {"S 3p": 64, "Sn 5s": 24, "Sn 5p": 6, "Ba 5d": 3, "Si 3p": 1, "the rest": 3}, "shares_within_0.3_eV_of_the_conduction_band_bottom_percent": {"Sn 5p": 65, "S 3p": 13, "Ba 5d": 6, "Si 3p": 1, "Sn 5s": 1, "the rest": 14}, "shares_of_the_highest_filled_state_percent": {"S 3p": 64, "Sn 5s": 26, "Sn 5p": 6, "Ba 5d": 2, "the rest": 2}, "shares_of_the_lowest_empty_state_percent": {"Sn 5p": 67, "S 3p": 11, "Ba 5d": 6, "Si 3p": 1, "the rest": 15}}, "structure": {"cell": {"a": 6.291, "b": 6.634, "c": 9.07, "beta": 112.49}, "sites": [["Ba", "2e", 0.1706, 0.25, 0.4129], ["Sn", "2e", 0.3008, 0.25, 1.0103], ["Si", "2e", 0.7104, 0.25, 0.7886], ["S", "2e", 0.9416, 0.25, 0.6711], ["S", "2e", 0.8967, 0.25, 0.0423], ["S", "4f", 0.5007, 0.0086, 0.2766]], "relaxed_in": "r²SCAN+rVV10", "starting_structure": "a calculated one from the Alexandria database"}, "ground_state": {"method": "r²SCAN+rVV10", "program": "our DFT code", "energy_above_hull_meV_per_atom": 21, "magnetic_order": "none"}, "notes_on_the_results": {"notes": ["Part of Sn 5p lies far down, among the s bands, which pull its lower mark down to −12.5 eV, and can pull its centre too, which comes out at −3.88 eV, so neither is given as a value.", "Part of Si 3p lies far down, among the s bands, which pull its lower mark down to −13.1 eV, and can pull its centre too, which comes out at −7.27 eV, so neither is given as a value.", "The highest energy at which Ba 5p holds most of the states is −12.23 eV, with no empty range between that and the next filled states."]}, "run_times": {"this_property": ["Our DFT code, r²SCAN+rVV10 single point with density of states, 2 runs (14 atoms, 60 k-points, 630-point k-mesh for the density of states): 36 to 37 s each on 16 vCPUs (AMD EPYC).", "Of these, the runs added for the analysis of the shells (methods run: r²SCAN+rVV10) used 9.9 vCPU-minutes.", "Of these, the runs added for the analysis of the band edges (methods run: r²SCAN+rVV10) used 9.6 vCPU-minutes.", "A calculation may also rest on runs that weren't added for it."]}}